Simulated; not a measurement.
{"formula": "CaAuZnGe2", "space_group": "I-4m2", "property": "Mössbauer parameters", "of": {"nucleus": "197Au"}, "method": {"name": "r²SCAN", "program": "dft", "known_error": "Those of linear gold(I) were 11 to 38% too small, and those of square-planar gold(III) up to 1.9 mm/s off, most of all where the measured one is near zero."}, "notes": ["Spin–orbit coupling is left out, which can move the gradients at and beside Au. In our tests it moved some heavy elements' by next to nothing, and Bi's in Bi₂Se₃ by over half."], "structure": {"cell": {"a": 4.262, "c": 10.785}, "sites": [["Ca", "2a", 0, 0, 0], ["Au", "2c", 0, 0.5, 0.25], ["Zn", "2d", 0, 0.5, 0.75], ["Ge", "4e", 0, 0, 0.3868]], "relaxed_in": "r²SCAN", "starting_structure": "a calculated one from the Alexandria database"}, "values": {"sites": {"Au": {"isomer_shift_mm_per_s": null, "quadrupole_splitting_mm_per_s": -1.01, "Vzz_1e21_V_per_m2": -9.53, "asymmetry": 0, "Vzz_axis": "along c"}}}, "ground_state": {"method": "r²SCAN", "program": "dft", "energy_above_hull_meV_per_atom": 47, "magnetic_order": "none"}, "notes_on_the_results": {"notes": ["The parameters are for atoms at rest. Velocities are for the γ ray of 77.3 keV. The splitting has the sign of eQVzz, for the ground level's tabulated quadrupole moment Q of +547 mb (Stone, IAEA, INDC(NDS)-0833, 2021).", "At Au the isomer shift comes out as +2.19 mm/s.", "By Löwdin's projections in the DFT code, Au's d orbitals hold 9.64 electrons, and dxy + dx²−y² − (dxz + dyz)/2 − dz² is +0.03, with z along the axis of Vzz. These counts move charge from anions to cations, so they compare only between sites with like neighbours, and to about 0.03 electron. A positive imbalance makes Vzz more positive, but uneven p orbitals, which aren't counted, often outweigh it.", "The isomer shift is against a source in Pt, from the density at the nucleus by a straight line that is fitted to the measured shifts of 12 sites. It misses those by nearly a fifth of their range, so the shift isn't given as a value."]}, "run_times": {"this_property": ["r²SCAN single point with electric field gradients (5 atoms, 4,000 k-points): 41 s on 4 vCPUs (Intel Xeon).", "r²SCAN single point with electric field gradients on a coarser k-mesh as a check (5 atoms, 1,944 k-points): 33 s on 4 vCPUs (Intel Xeon).", "r²SCAN single point (5 atoms, 864 k-points): 19 s on 4 vCPUs (AMD EPYC).", "Together these used 6.2 vCPU-minutes."]}}